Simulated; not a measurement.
{"formula": "RbCuPS4", "space_group": "I4/mcm", "property": "magnetic ground state among collinear orders", "method": {"name": "r²SCAN+rVV10", "program": "dft", "known_error": "On insulators without a U in our tests, it told rightly whether a magnet has a net moment or is an antiferromagnet in 124 of 135, missed measured ordered moments by 0.4 μB on average, and gave an order to 9 of 22 that really have none. Its competing phases and elements may have used any of our builds. Put on one zero, their energies agreed within 0.13 meV per atom in nine of ten, but about one magnetic run in fifty ended in another state."}, "notes": ["The moments are spins alone, and a site's is that within a sphere whose radius is about 0.4 of its atom's shortest bond.", "Without a U, the gap in r²SCAN+rVV10 of a compound with moments on an open d shell can be several times too narrow."], "caution": "Some of these results are doubtful; see the notes after them.", "values": {"magnetic_order": "antiferromagnetic", "kind_of_order_is_decided_in_this_method": true, "net_moment_μB_per_formula_unit": 0.0, "site_moments_μB": {"Cu": [0.38, -0.38], "S": [0.07, -0.07]}, "list_of_orders": [{"order": "the ground state's order (spins opposed in all of the Cu–Cu pairs at 5.74 Å and none at 6.01 Å)", "energy_meV_per_magnetic_atom": -38}, {"order": "spins opposed in none of the Cu–Cu pairs at 5.74 Å and all at 6.01 Å", "energy_meV_per_magnetic_atom": -36}, {"order": "spins opposed in half of the Cu–Cu pairs at 5.74 Å and half at 6.01 Å", "energy_meV_per_magnetic_atom": -19.4}, {"order": "spins opposed in half of the Cu–Cu pairs at 5.74 Å and none at 6.01 Å", "energy_meV_per_magnetic_atom": -19.2}, {"order": "parallel spins", "energy_meV_per_magnetic_atom": 0}]}, "structure": {"cell": {"a": 8.111, "c": 12.01}, "sites": [["Rb", "4a", 0, 0, 0.25], ["Cu", "4d", 0, 0.5, 0], ["P", "4b", 0, 0.5, 0.25], ["S", "16l", 0.1368, 0.6368, 0.1402]], "relaxed_in": "r²SCAN+rVV10", "starting_structure": "a calculated one from the Open Quantum Materials Database"}, "ground_state": {"method": "r²SCAN+rVV10", "program": "dft", "energy_above_hull_meV_per_atom": 30}, "notes_on_the_results": {"notes": ["By their coarse meshes of k-points, the list's energies can be several meV off.", "Spins are opposed in all of the Cu–Cu pairs at 5.74 Å and in none at 6.01 Å. The spins form alternating (100) layers, 4.1 Å apart.", "This is the lowest state found from eight collinear starts. The list's distances and energies, per Cu, are from rougher runs with fewer k-points, on the structure relaxed from parallel spins. With the full k-points, and relaxed only where that promised a gain, this state lies 38 meV per Cu below parallel spins. Relaxing this order promised next to no gain, so its structure is the one to which the parallel start relaxed. The list leaves out further states, from −17.0 up. In the list, the state at 0 is a metal."]}}